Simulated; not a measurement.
{"formula": "SrLa3Pt8", "space_group": "R3m", "property": "electric field gradients and quadrupole couplings", "method": {"name": "r²SCAN", "program": "dft", "known_error": "These runs use's own PAW data, which differ from the ground state's."}, "notes": ["The gradients are for atoms at rest. Vzz is the tensor's principal value of largest size. A coupling is the size of eQVzz/h, for the isotope's tabulated quadrupole moment Q (Stone, IAEA, INDC(NDS)-0833, 2021). A site's number counts its element's sites in the structure's order.", "Spin–orbit coupling is left out, which can move the gradients at and beside Pt. In our tests it moved some heavy elements' by next to nothing, and Bi's in Bi₂Se₃ by over half."], "caution": "Some of these results are doubtful; see the notes after them.", "values": {"sites": {"Sr": {"Vzz_1e21_V_per_m2": -0.21, "asymmetry": 0.0, "isotope": "87Sr", "quadrupole_coupling_size_MHz": 1.54, "highest_NQR_line_MHz": 0.256}, "La1": {"Vzz_1e21_V_per_m2": 0.25, "asymmetry": 0.0, "isotope": "139La", "quadrupole_coupling_size_MHz": 1.26, "highest_NQR_line_MHz": 0.27}, "La2": {"Vzz_1e21_V_per_m2": 0.6, "asymmetry": 0.0, "isotope": "139La", "quadrupole_coupling_size_MHz": 3.0, "highest_NQR_line_MHz": 0.642}, "La3": {"Vzz_1e21_V_per_m2": null}, "Pt1": {"Vzz_1e21_V_per_m2": -23.4, "asymmetry": 0.0, "Vzz_axis": "along c"}, "Pt2": {"Vzz_1e21_V_per_m2": -24.5, "asymmetry": 0.0, "Vzz_axis": "along c"}, "Pt3": {"Vzz_1e21_V_per_m2": -24.8, "asymmetry": 0.06, "Vzz_axis": "at 35° to its shortest bond (to Pt)"}, "Pt4": {"Vzz_1e21_V_per_m2": -23.3, "asymmetry": 0.04, "Vzz_axis": "at 35° to its shortest bond (to Pt)"}}}, "structure": {"cell": {"a": 5.53, "c": 27.086}, "sites": [["Sr", "3a", 0, 0, 0], ["La", "3a", 0, 0, 0.124], ["La", "3a", 0, 0, 0.5017], ["La", "3a", 0, 0, 0.6277], ["Pt", "3a", 0, 0, 0.3134], ["Pt", "3a", 0, 0, 0.8132], ["Pt", "9b", 0.1659, 0.8341, 0.3971], ["Pt", "9b", 0.1672, 0.8328, 0.896]], "relaxed_in": "r²SCAN", "starting_structure": "a calculated one from the Alexandria database"}, "ground_state": {"method": "r²SCAN", "program": "dft", "energy_above_hull_meV_per_atom": 2, "magnetic_order": "none"}, "notes_on_the_results": {"notes": ["In 10²¹ V/m², Vzz comes out as −0.04 (asymmetry 0.00) at La3. That isn't given as a value, since it changes much with the k-points.", "By Löwdin's projections in the DFT code, Pt1's d orbitals hold 8.98 electrons, and dxy + dx²−y² − (dxz + dyz)/2 − dz² is +0.12, with z along the axis of Vzz; Pt2's d orbitals hold 8.96 electrons, and dxy + dx²−y² − (dxz + dyz)/2 − dz² is +0.10, with z along the axis of Vzz; Pt3's d orbitals hold 8.97 electrons, and dxy + dx²−y² − (dxz + dyz)/2 − dz² is +0.11, with z along the axis of Vzz. These counts move charge from anions to cations, so they compare only between sites with like neighbours, and to about 0.03 electron. A positive imbalance makes Vzz more positive, but uneven p orbitals, which aren't counted, often outweigh it.", "The gradient at Pt1, Pt2, Pt3 and Pt4 is what is left of large parts that cancel.", "At Sr, La1 and La2, a coarser mesh of k-points may change the gradient by up to a quarter, or by 0.04 × 10²¹ V/m² where it is small.", "We haven't compared a gradient at Pt1, Pt2, Pt3 and Pt4 with measurement, so the known error doesn't cover it."]}, "run_times": {"this_property": ["r²SCAN single point with electric field gradients (12 atoms, 864 k-points): 2.1 min on 4 vCPUs (Intel Xeon).", "r²SCAN single point with electric field gradients on a coarser k-mesh as a check (12 atoms, 392 k-points): 1.7 min on 4 vCPUs (Intel Xeon).", "r²SCAN single point (12 atoms, 392 k-points): 59 s on 4 vCPUs (AMD EPYC).", "Together these used 19 vCPU-minutes."]}}